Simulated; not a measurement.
{"series": "Permittivity and gap: perovskite ATiO₃ with 1 Sn for Ti in 8 formula units, stress-free", "what_changes": "A", "about": "These values are gathered from the members' own records, and the series may have further members that aren't given here. A pair of members is compared in the methods that have both. The methods disagree on it if two put it in opposite orders, each by more than any stated margin, and it's otherwise too close to tell if one is within that margin. Signs are counted likewise. A percentage is null where the mean size is within the margin. Agreement between methods doesn't show that they're right.", "quantities": [{"quantity": "1000 over the mean static permittivity", "methods_and_checks": [{"for": ["Ba"], "about": "DFT in VASP at 0 K, in small ordered cells, from structures that the learned potential PET-MAD proposed. Each functional has its own relaxations. A ferroelectric cell's permittivity is that of one frozen domain. So a dopant or strain that makes it more polar can lower it here, and yet raise it at room temperature, by bringing the Curie point nearer. No such permittivity has a check against measurements. Of the checks against measurements that bear on such cells, r²SCAN+rVV10 passed 2 and missed 3, as the members' records say. It missed the check of changes with doping and alloying. A doped cell is one arrangement in one shape of cell, either of which can decide the sign of a change."}, {"for": ["Ca"], "about": "DFT in VASP at 0 K, in small ordered cells, from structures that the learned potential PET-MAD proposed. Each functional has its own relaxations. A ferroelectric cell's permittivity is that of one frozen domain. So a dopant or strain that makes it more polar can lower it here, and yet raise it at room temperature, by bringing the Curie point nearer. No such permittivity has a check against measurements. Of the checks against measurements that bear on such cells, r²SCAN+rVV10 passed 2 and missed 3, as the members' records say. It missed the check of changes with doping and alloying. A doped cell is one arrangement in one shape of cell, either of which can decide the sign of a change. Undoped CaTiO₃'s permittivity in r²SCAN+rVV10 is about 290 to 590 along its axes, against a measured 170 at room temperature (quoted by Železný and others)."}, {"for": ["Sr"], "about": "DFT in VASP at 0 K, in small ordered cells, from structures that the learned potential PET-MAD proposed. Each functional has its own relaxations. A ferroelectric cell's permittivity is that of one frozen domain. So a dopant or strain that makes it more polar can lower it here, and yet raise it at room temperature, by bringing the Curie point nearer. No such permittivity has a check against measurements. Of the checks against measurements that bear on such cells, r²SCAN+rVV10 passed 2 and missed 3, as the members' records say. It missed the check of changes with doping and alloying. A doped cell is one arrangement in one shape of cell, either of which can decide the sign of a change. Undoped SrTiO₃ is slightly ferroelectric here in r²SCAN+rVV10 and PBEsol, but not in the LDA, so a change that undoes this can raise its permittivity. The real crystal isn't polar even when cold, because of its ions' quantum motion, which is left out here."}]}, {"quantity": "the permittivity between fields of ±1 MV/cm along the most polarisable axis", "methods_and_checks": ["DFT in VASP at 0 K, in small ordered cells, from structures that the learned potential PET-MAD proposed. Each functional has its own relaxations. Of the checks against measurements that bear on such cells, r²SCAN+rVV10 passed none and missed 1, as the members' records say. A doped cell is one arrangement in one shape of cell, either of which can decide the sign of a change."], "agreement": {"margin": 5.5, "all methods": {"on_each_pair's_order": {"agree": 1, "disagree": 2}}, "PBEsol against r²SCAN+rVV10": {"on_each_pair's_order": {"agree": 3, "disagree": 0}, "mean_difference": 9.33, "mean_absolute_difference_as_percent_of_the_mean_size": 7.0}}}, {"quantity": "the gap, in eV", "methods_and_checks": ["DFT in VASP at 0 K, in small ordered cells, from structures that the learned potential PET-MAD proposed. Each functional has its own relaxations, but for the hybrids and any G₀W₀, which are on the r²SCAN+rVV10 structures. Of the checks against measurements that bear on such cells, HSE06 passed 1 and missed none, as the members' records say. A doped cell is one arrangement in one shape of cell, either of which can decide the sign of a change."], "agreement": {"margin": 0.02, "all methods": {"on_each_pair's_order": {"agree": 2, "disagree": 0, "too_close_to_tell": 1}}, "PBEsol against r²SCAN+rVV10": {"on_each_pair's_order": {"agree": 3, "disagree": 0}, "mean_difference": -0.363, "mean_absolute_difference_as_percent_of_the_mean_size": 13.1}, "HSE06 against r²SCAN+rVV10": {"on_each_pair's_order": {"agree": 3, "disagree": 0}, "mean_difference": 1.15, "mean_absolute_difference_as_percent_of_the_mean_size": 41.4}, "dielectric-dependent hybrid against r²SCAN+rVV10": {"on_each_pair's_order": {"agree": 2, "disagree": 0, "too_close_to_tell": 1}, "mean_difference": 1.18, "mean_absolute_difference_as_percent_of_the_mean_size": 42.6}}}]}